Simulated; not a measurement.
{"formula": "Ca2BiF2", "space_group": "I4/mmm", "property": "optical response and colour of a metal", "method": {"name": "r²SCAN", "program": "dft", "known_error": "In our tests on 21 metals, its reflectance near 633 nm missed the measured one by 4 percentage points in the median, but by 19 to 28 in copper, TiN and AuAl₂, and in an earlier test by 38 in VN."}, "notes": ["The spectrum is that of independent particles, without local fields or spin–orbit coupling. The free electrons' damping isn't calculated, but taken as 0.1 eV. The transitions between bands are smeared by 0.1 eV, and their lifetimes, which would smooth peaks and dips, are left out.", "The lowest plasmon is taken as the first energy at which ε₁ rises through zero with an ε₂ under 2, or under 5 if that zero is sharp. The strongest peak of energy loss can lie far higher."], "values": {"unscreened_plasma_energy_of_free_electrons_eV": 4.89, "least_unscreened_plasma_energy_over_polarisations_eV": 0.08, "polarisation_of_plasmon_and_onset": "across c", "lowest_plasmon_eV": 2.64, "interband_onset_eV": null, "width_of_clear_window_above_plasmon_eV": 0.73, "reflectance_percent": {"450 nm": 8, "550 nm": 65, "633 nm": 68, "650 nm": 68}, "permittivity_at_633_nm": {"ε1": -1.3, "ε2": 0.33}, "dip_in_reflectance": {"wavelength_nm": 440, "reflectance_percent": 7}, "interband_ε2": {"0.5 eV": 0.84, "0.75 eV": 0.22, "1 eV": 0.09, "1.25 eV": 0.04, "1.5 eV": 0.02, "2 eV": 0.01, "3 eV": 0.57, "5 eV": 7.5}, "plasmonic_quality_−ε1/ε2_at_633_nm": 4.1, "colour_CIELAB": {"L*": 84, "a*": -15, "b*": 57, "C*": 60}, "sunlight_absorbed_by_an_opaque_piece_percent": 41, "daylight_through_a_10_nm_film_percent": 81, "width_of_hyperbolic_range_eV": 2.29, "absorption_of_a_small_sphere_in_water_um2_per_um3": {"400 to 700 nm": 40, "700 to 1350 nm": 1.5}, "mean_interband_ε2_from_800_to_2500_nm": 0.17}, "structure": {"cell": {"a": 3.858, "c": 13.617}, "sites": [["Ca", "4e", 0, 0, 0.3452], ["Bi", "2a", 0, 0, 0], ["F", "4d", 0, 0.5, 0.25]], "relaxed_in": "r²SCAN", "starting_structure": "a calculated one from the Alexandria database"}, "ground_state": {"method": "r²SCAN", "program": "dft", "energy_above_hull_meV_per_atom": 0, "magnetic_order": "none"}, "notes_on_the_results": {"notes": ["A reflectance is a flat surface's at normal incidence, and the colour is that of its mirror reflection in daylight. They and ε are means over polarisations. The film is free-standing, and the sunlight is AM1.5G. The sphere is far smaller than the wavelength, and a value for a range is a mean over photon energy. The dip is the lowest clear local minimum from 390 to 750 nm, and its place is only rough.", "The crystal is so anisotropic that the film is calculated from the whole tensor of ε, and not from its mean. The film's value is the daylight that passes through flat grains which are much wider than the wavelength, averaged over all their orientations, for unpolarised light that falls face on. A single crystal 10 nm thick would pass 62 to 92%, depending on its orientation. A film whose grains are far smaller than its thickness would pass 74%, by Bruggeman's effective medium. We haven't tested either model of the grains against a measured film, and grains of a size between them can give a value outside both.", "The free electrons' plasma energy is 4.89 eV (6.0 across c and 0.1 along c). The plasmon is given for light polarised across c, where the crystal conducts best. With the transitions between bands, the lowest plasmon lies at 2.64 eV, where that polarisation's ε₁ rises through zero and ε₂, with the free electrons' part, is 0.22. By axis, the lowest plasmons are: 2.64 eV across c and 7.35 eV (a zero at 5.40 eV is too damped) along c.", "Up to 8 eV, the mean ε₂ of the transitions between bands has local peaks of 11 at 4.5 eV and 2.5 at 7.8 eV. For light polarised across c, the ε₂ of the transitions between bands is already over 1 at 0.3 eV, the lowest energy that is looked at, so no onset is given. But it falls under 1 higher up. Counting only energies below 5 eV, it stays there longest from 0.54 eV, and that stretch ends at 3.37 eV. It stays under 1 from the plasmon up to 3.37 eV, which is a clear window of 0.73 eV.", "At 633 nm, by axis, ε is −5.1 + 0.49i across c and 6.1 + 0.01i along c. Depending on the polarisation, it reflects 93% across c and 18% along c, a contrast of 75 points.", "Between 0.5 and 5 eV, a small sphere of it in water absorbs with its most prominent peak at 2.12 eV, where its cross-section for each volume is 393 μm² per μm³ and ε is −3.5 + 0.39i for the polarisation that absorbs most. The sphere's plasmon needs ε₁ near −3.5 and a small ε₂.", "From 0.3 eV, the lowest energy that is looked at, to 2.59 eV the crystal is hyperbolic: ε₁ is negative for one polarisation and positive for another, and in both larger in size than ε₂. The loss matters least at 1.64 eV, where ε is −9.3 + 0.83i across c and 5.8 + 0.00i along c. Its upper end is set by the negative ε₁, and just beyond it ε is −0.22 + 0.22i across c."]}, "run_times": {"this_property": ["r²SCAN single point with independent-particle optics (5 atoms, 576 k-points, 40 empty bands, k·p interpolation between the k-points): 6.5 min on 4 vCPUs (AMD EPYC)."]}}